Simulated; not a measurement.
{"molecule": "Cd(OH)2", "what": "The cross section and rate for the ionisation of dihydroxocadmium by electrons, with its polarisability, in the gas", "formula": "H2CdO2", "ligands": {"OH": "hydroxo"}, "about": "Each species is calculated as one molecule in vacuum, in its lowest form found. Molecules are chosen to fill series, and some have never been made.", "series": ["The ions of M(OH)2, in the gas", "The ions of CdX2, in the gas"], "method": {"structure": "The lowest form found of the neutral, a singlet, from starts that the learned potential OrbMol-v2 proposed. It was relaxed in ωB97X-D3(BJ), in PySCF.", "cross_section": "The binary-encounter-Bethe (BEB) model of Kim and Rudd (Phys. Rev. A 50, 3954), a formula with no fitted constant, on the binding and kinetic energies of Hartree–Fock orbitals from PySCF 2.15.1. Those are in def2-TZVP. The level with the largest share (88%) of the orbital that ωB97X-D3(BJ)'s ion lacks is moved to ωB97M-V's vertical ionisation energy, as is any that lies above that, and the others keep Hartree–Fock's energies, which are often too deep. The rates depend strongly on those levels, so they're rougher than the peak. It's the total over all the ions that a collision gives, but leaves out excitation followed by autoionisation. Orbitals of like energies are listed together. Atoms beyond Ne have that basis uncontracted, and SBKJC core potentials, after Huo and Kim (Chem. Phys. Lett. 319, 576). Ionisation from those cores is left out.", "on_G₀W₀'s_levels": "The same sum, on ωB97X-D3(BJ)'s orbitals in that basis, with their binding energies from PySCF's G₀W₀ (density-fitted, by analytic continuation), and with no level moved. Each estimates a band of the photoelectron spectrum, without spin–orbit coupling, though beyond about 20 eV a real band often breaks up into satellites. Levels that DFT puts deeper than 40 eV only keep DFT's energies, and are marked so. A level's make-up is Löwdin's, in the free atoms' orbitals.", "dipole_and_polarisability": "ωB97M-V without its VV10 term, in PySCF, with all electrons in x2c-TZVPPall and diffuse functions. The polarisability is the electronic part alone, from the dipole in small static fields."}, "checks_against_measurements": ["On 13 measured peak cross sections of main-group molecules (etchants, CO2 and halides of Si, Ga, Ge and Sn), BEB on Hartree–Fock's levels is off by a mean of 1.54 Å² (20.6%), and it misses the limits that were set beforehand (20% in values, 50% in their differences, and 85% of those with the right sign). Its mean signed error is -9.8%, and its largest is 3.71 Å². Its differences between related molecules are 38% off, and 10 of the 11 that are clearly not zero have the right sign. On those 13, BEB on G₀W₀'s levels is off by 22.7%, and misses the limits too. On 7 more (alcohols, oxides of nitrogen and C2H2), which are too few to judge, the two are off by 12.5% and 20.6%, or 16.1% and 19.5% with a rough value for SiMe4.", "The rates, and the cross sections away from the peak, aren't checked.", "On 240 measured photoelectron bands up to 20 eV, of 50 small closed-shell molecules with no metal (matched in order), G₀W₀ is off by a mean of 0.24 eV (1.6%) and at most 1.0 eV, which passes the limit of 3% that was set beforehand. On 58 measured first bands of closed shells, many with heavy atoms, G₀W₀ is off by a mean of 0.15 eV (1.3%) and at most 0.5 eV, which passes the limit of 3% that was set beforehand. Radicals' aren't checked.", "On 16 measured polarisabilities (of hydrides, halides, three metallocenes and OsO4), ωB97M-V is off by a mean of 0.31 Å³ (3.6%), which passes the limit of 6% that was set beforehand, as do its trends. It had no case like this one, so this counts as unchecked."], "vertical_ionisation_energy_eV": {"ωB97M-V": 10.75, "PBE0-D3(BJ)": 10.34, "r²SCAN-D4": 10.03, "B2GP-PLYP-D3(BJ)": 10.78, "CCSD(T)": 10.82}, "Hartree–Fock_orbitals_[binding_eV,kinetic_eV,electrons]": [[12.2, 61.5, 4, "moved to the ionisation energy"], [12.5, 56.6, 4], [15.8, 60.8, 2], [16.3, 55.1, 2], [21.2, 103.3, 10], [34.2, 72.5, 4], [85.8, 82.2, 6], [130.1, 55.0, 2], [558.2, 794.5, 4]], "BEB_cross_section_Å²": {"12 eV": 0.182, "15 eV": 0.9, "20 eV": 2.25, "30 eV": 4.59, "50 eV": 6.94, "70 eV": 7.77, "100 eV": 7.99, "200 eV": 6.99, "500 eV": 4.48, "1000 eV": 2.82}, "its_peak": {"eV": 96, "Å²": 7.99}, "BEB_rate_coefficient_for_Maxwellian_electrons_m³_per_s": {"kT = 2 eV": {"value": 1.3e-16, "with_the_methods'_highest_and_lowest_ionisation_energies": [1.2e-16, 1.8e-16]}, "kT = 3 eV": {"value": 1.2e-15, "with_the_methods'_highest_and_lowest_ionisation_energies": [1.1e-15, 1.5e-15]}, "kT = 5 eV": {"value": 8.2e-15, "with_the_methods'_highest_and_lowest_ionisation_energies": [8.1e-15, 9.5e-15]}, "kT = 10 eV": {"value": 4.6e-14, "with_the_methods'_highest_and_lowest_ionisation_energies": [4.6e-14, 5e-14]}}, "on_G₀W₀'s_levels": {"G₀W₀_levels_[binding_eV,kinetic_eV,electrons,make-up]": [[10.8, 63.0, 4, "96% O 2p"], [11.3, 59.5, 2, "96% O 2p"], [11.7, 54.2, 2, "72% O 2p"], [14.7, 65.3, 2, "54% O 2p"], [15.2, 58.6, 2, "73% O 2p"], [18.7, 104.1, 8, "97% Cd 4d"], [19.1, 88.0, 2, "71% Cd 4d, 23% O 2p"], [29.6, 73.2, 4, "76% O 2s"], [74.9, 82.6, 6, "100% Cd 4p", "DFT's"], [115.2, 55.8, 2, "100% Cd 4s", "DFT's"], [522.0, 793.9, 4, "100% O 1s", "DFT's"]], "BEB_cross_section_Å²": {"12 eV": 0.225, "15 eV": 1.07, "20 eV": 2.65, "30 eV": 5.27, "50 eV": 7.82, "70 eV": 8.67, "100 eV": 8.88, "200 eV": 7.72, "500 eV": 4.92, "1000 eV": 3.09}, "its_peak": {"eV": 94, "Å²": 8.89}, "BEB_rate_coefficient_for_Maxwellian_electrons_m³_per_s": {"kT = 2 eV": 1.5e-16, "kT = 3 eV": 1.4e-15, "kT = 5 eV": 9.7e-15, "kT = 10 eV": 5.3e-14}, "agreement": "Its first level, at 10.81 eV, is 1% above ωB97M-V's vertical ionisation energy. Its peak is 11% above that on Hartree–Fock's levels, and its rate at kT = 3 eV is 19% above theirs."}, "in_ωB97M-V": {"dipole_moment_D": 1.74, "mean_polarisability_Å³": 5.71}, "atoms_in_ωB97X-D3(BJ)_Å": "Cd 0.000 0.000 0.000; O -0.119 -1.953 -0.111; H 0.620 -2.357 -0.571; O -0.023 1.958 0.072; H 0.360 2.317 0.875", "run_times": ["ωB97X-D3(BJ) relaxations of a neutral species, with its vibrations, and its single points in four functionals and with spin–orbit coupling, and its ions at that structure, its Hartree–Fock orbitals and its dipole in small fields, in PySCF (5 atoms): 215 s on 4 vCPUs (AMD EPYC).", "ωB97X-D3(BJ) single points of a neutral and its cation, with the neutral's Hartree–Fock orbitals and G0W0 levels, in PySCF (5 atoms): 22 s on 4 vCPUs (AMD EPYC)."]}